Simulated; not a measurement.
{"formula": "MgV4S8", "space_group": "P-1", "property": "band gap and magnetic moments under pressure", "method": {"name": "r²SCAN, from cells of slightly less and more volume with the shape and atoms relaxed, at 0 K", "program": "dft", "known_error": "In our tests of r²SCAN on nine mostly stiff crystals without moments, the gap's dE/d ln V was on average 1.0 eV from the measured one and its dE/dP 7 meV per GPa, though a soft crystal's error per GPa can be many times that, and those tests say nothing of a magnet's slopes."}, "notes": ["The remaining notes are on the crystal's structure and ground state.", "r²SCAN can choose the wrong magnetic order, or give one to a crystal that really has none."], "caution": "Some of these results are doubtful; see the notes after them.", "structure": {"cell": {"a": 6.712, "b": 6.751, "c": 6.907, "alpha": 102.5, "beta": 105.32, "gamma": 119.77}, "sites": [["Mg", "1a", 0, 0, 0], ["V", "2i", 0.2194, 0.7261, 0.5014], ["V", "2i", 0.2565, 0.2943, 0.5147], ["S", "2i", 0.192, 0.0254, 0.7208], ["S", "2i", 0.2111, 0.5485, 0.7561], ["S", "2i", 0.2924, 0.4737, 0.2612], ["S", "2i", 0.3142, 0.998, 0.3037]], "relaxed_in": "r²SCAN", "starting_structure": "a calculated one from the Alexandria database"}, "values": {"gap_slope_with_pressure_meV_per_GPa": -4.5, "gap_slope_with_log_volume_eV": 0.24, "least_direct_gap_slope_with_log_volume_eV": -0.01, "log_moment_slope_with_log_volume": 0.32, "hydrostatic_bulk_modulus_GPa": 54.1}, "ground_state": {"method": "r²SCAN", "program": "dft", "energy_above_hull_meV_per_atom": 7, "band_gap_eV": 0.26, "magnetic_order": "ferromagnetic"}, "notes_on_the_results": {"notes": ["With 1% less and more volume (steps of 0.01 in ln V), and the shape and atoms relaxed, in the same magnetic order, the pressure changes by +0.56 and −0.53 GPa, which is a bulk modulus of 54.1 GPa. Each 1% of volume changes a by 0.20%, b by 0.20% and c by 0.49%, and the angles too.", "The r²SCAN gap changes by −3 meV when squeezed and by +2 meV when stretched, so dE/d ln V is 0.24 eV and dE/dP is −4.5 meV per GPa.", "The least direct gap changes by 0 meV when squeezed and by −1 meV when stretched, so its dE/d ln V is −0.01 eV and its dE/dP is 0.2 meV per GPa.", "The integral of the spin density's size, which is 0.61 μB per atom, changes by −0.32% when squeezed and by +0.32% when stretched, so d ln m/d ln V is 0.32. The net moment doesn't change.", "A slope of under 1 eV in the volume is within the method's error, so even its sign is unsure.", "The remaining notes are on the crystal's structure and ground state.", "The crystal's relaxation began in space group C2/m with 13 atoms in the primitive cell, and didn't keep that symmetry.", "Calculated moments can open a gap as narrow as this crystal's in one that is really a metal, as r²SCAN's do in TaSe₂, though a real gap may also be wider."]}, "run_times": {"this_property": ["r²SCAN relaxation in a fixed cell, 9 runs (26 atoms, 90 k-points, spin-polarised): from 49 s (1 step) to 4.7 min (6 steps) on 16 vCPUs (Intel Xeon), summing to 24 min.", "r²SCAN single point, 3 runs (13 atoms, 180 k-points, spin-polarised): 10 to 29 s each on 16 vCPUs, summing to 59 s.", "r²SCAN single point with band energies, 3 runs (13 atoms, 180 k-points, bands at 263 k-points, spin-polarised): 33 to 57 s each on 16 vCPUs (Intel Xeon), summing to 2.1 min.", "Together these used 7.1 vCPU-hours."]}}